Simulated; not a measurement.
{"formula": "TaHTeSe", "space_group": "R3m", "property": "refractive index and optical absorption", "method": {"name": "r²SCAN+rVV10 by independent particles, moved to HSE06's gap, without excitons, local fields, phonons or spin–orbit coupling", "program": "dft", "known_error": "In our tests on 54 crystals with direct gaps over 1.2 eV, it missed the refractive index measured below the gap by 3% on average, while Abbe numbers were about a quarter too high, and absorption near the edge was often only half the measured."}, "notes": ["Local fields would lower the index and the absorption most for light polarised perpendicular to its layers. In our tests on four layered semiconductors, that index less the one within the layers was 0.2 to 0.6 too high, so a large birefringence may be half the real one, and a small one many times too small or of the wrong sign.", "The onsets share the error of HSE06's gap. In our tests on 150 semiconductors to which it gave 1 to 4 eV, HSE06 missed the measured gap by 0.3 eV on average, and was up to about 1 eV too narrow in ionic ones.", "Coordinates of k are in the reciprocal axes of the conventional cell.", "The remaining notes are on the crystal's structure and ground state.", "The gap in r²SCAN+rVV10 is typically 20 to 30% too narrow, by our tests.", "With spin–orbit coupling a gap in r²SCAN+rVV10 is usually too narrow, so it needn't be nearer the real one than the gap without."], "caution": "Some of these results are doubtful; see the notes after them.", "structure": {"cell": {"a": 3.508, "c": 21.13}, "sites": [["Ta", "3a", 0, 0, 0], ["H", "3a", 0, 0, 0.3374], ["Te", "3a", 0, 0, 0.7601], ["Se", "3a", 0, 0, 0.5865]], "relaxed_in": "r²SCAN+rVV10", "starting_structure": "a calculated one from the Alexandria database"}, "values": {"refractive_index_at_long_wavelengths": 3.32, "electronic_permittivity": 11.0, "refractive_index_at_589_nm": 3.76, "refractive_index_at_589_nm_by_polarisation": {"across c": 3.92, "along c": 3.43}, "birefringence_at_long_wavelengths": 0.322, "birefringence_at_589_nm": 0.488, "abbe_number": null, "onset_of_direct_absorption_at_1_per_μm_eV": 2.44, "onset_above_band_gap_eV": 0.54, "onset_of_direct_absorption_at_10_per_μm_eV": 2.81, "direct_absorption_at_589_nm_per_μm": 0, "efficiency_of_an_ideal_solar_cell_0.5_μm_thick_by_direct_absorption_percent": 9.9}, "ground_state": {"method": "r²SCAN+rVV10", "program": "dft", "energy_above_hull_meV_per_atom": 8, "magnetic_order": "none"}, "notes_on_the_results": {"notes": ["Every transition is moved up by 0.42 eV, which makes the least direct gap 2.44 eV, as in HSE06. The band gap in HSE06 is 1.91 eV, and without phonons nothing is absorbed between the two.", "The transition across r²SCAN+rVV10's least direct gap, at a point near k = (0.17, 0.17, 0), is allowed: its Kane energy 2|p|²/m is 1.19 eV, as a mean over polarisations (1.1 across c and 1.5 along c).", "Up to 9 eV, the mean ε₂, smoothed by 0.1 eV, has peaks of 22 at 3.7 eV and 18 at 4.9 eV.", "The mean index rises by 0.5606 from 656 to 486 nm, for an Abbe number of 4.9, which doesn't count, since the crystal absorbs at or near those wavelengths.", "Sunlight (AM1.5G) offers 16.8 mA/cm² above the band gap of 1.91 eV, of which a film 500 nm thick on a mirror, with no reflection at its front, absorbs 6.8 by direct transitions. With only the radiative loss of a perfect absorber with that gap, a film's efficiency would be 9.9%. With so indirect a gap a real film also absorbs with a phonon's help, as silicon does, and could be far more efficient.", "Spin–orbit coupling, which is left out, narrows the least direct gap by 0.14 eV, and may move the onsets by as much."]}, "run_times": {"this_property": ["HSE06 single point with band energies (4 atoms, 196 k-points, bands at 6 k-points): 14 s on 16 vCPUs (Intel Xeon).", "r²SCAN+rVV10 single point with independent-particle optics (4 atoms, 256 k-points, 44 bands, k·p interpolation between the k-points): 32 s on 4 vCPUs (Intel Xeon).", "r²SCAN+rVV10 single point with independent-particle optics (4 atoms, 256 k-points, 1 k-point for the optics, 13 empty bands): 21 s on 4 vCPUs (Intel Xeon).", "Together these used 7.3 vCPU-minutes."]}}